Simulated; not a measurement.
{"formula": "MgVO2", "space_group": "R-3m", "property": "band gap", "method": {"name": "HSE06, without phonons or spin–orbit coupling", "program": "dft", "known_error": "In our tests on seven magnetic oxides of Ti or V, HSE06's gap was 0.9 to 2.2 eV wider than the measured one."}, "notes": ["Whether the gap is direct is judged in the zone of the magnetic cell, which is 4 times as large as the crystal's primitive cell and folds its bands.", "Excitations within a partly filled d shell can absorb light far below this gap.", "The remaining notes are on the crystal's structure and ground state.", "r²SCAN+U can choose the wrong magnetic order, or give one to a crystal that really has none."], "caution": "The crystal's structure or ground state is in some doubt; see the notes after the results.", "structure": {"cell": {"a": 2.988, "c": 14.992}, "sites": [["Mg", "3a", 0, 0, 0], ["V", "3b", 0, 0, 0.5], ["O", "6c", 0, 0, 0.2543]], "relaxed_in": "r²SCAN+U (U = 1 eV on V)", "starting_structure": "a calculated one from the Open Quantum Materials Database"}, "values": {"band_gap_eV": 3.14, "gap_type": "indirect", "least_direct_gap_eV": 3.38, "sizes_of_the_largest_moments_within_atomic_spheres_μB": {"V": 2.18}}, "ground_state": {"method": "r²SCAN+U", "program": "dft", "energy_above_hull_meV_per_atom": 0, "band_gap_eV": 2.43, "magnetic_order": "antiferromagnetic"}, "notes_on_the_results": {"notes": ["The remaining notes are on the crystal's structure and ground state.", "The lowest calculated mixture of competing phases rests on the fitted energy of V, with which that metal's compounds are usually off by 0.1 eV for each of its atoms, and seldom by over 0.3. Alloys and other metal-rich compounds of V are left out in r²SCAN+U, and one of them might lower the mixture.", "A non-collinear magnetic order, of which none was calculated, is likely to be lower.", "In its magnetic order, a distortion strains the crystal by up to 0.5% and shifts atoms by up to 0.05 Å, which is averaged out in the structure that is given."]}, "run_times": {"this_property": ["HSE06 single point (16 atoms, 48 k-points, spin-polarised): 1.8 min on 16 vCPUs (AMD EPYC)."]}}